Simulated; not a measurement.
{"formula": "Ti3IrS6", "space_group": "R-3", "property": "Bader charges", "method": {"name": "r²SCAN, with Bader's analysis of the density", "program": "our DFT code", "known_error": "In our tests on over 100 crystals, our DFT code's and VASP's mean charges of an element differed by 0.01 e in the median, and by about 0.3 e at most, in perchlorates, where our DFT code's match a calculation with all the electrons."}, "notes": ["A Bader charge is not an oxidation state: in a salt it's usually smaller, and in an alloy it also counts how the atoms share the space.", "Our own script averages the atoms' charges, and gives any maximum of the density on a bond between two like atoms of a non-metal or metalloid to those atoms.", "Electrons between the atoms, as in an electride, count as an atom's unless the density has a maximum there.", "The values leave out spin–orbit coupling."], "structure": {"cell": {"a": 5.885, "c": 17.139}, "sites": [["Ti", "3a", 0, 0, 0], ["Ti", "6c", 0, 0, 0.3286], ["Ir", "3b", 0, 0, 0.5], ["S", "18f", 0.0016, 0.3386, 0.2487]], "relaxed_in": "r²SCAN", "starting_structure": "a calculated one from the Alexandria database"}, "values": {"mean_charges_e": {"Ti": 1.72, "Ir": 0.51, "S": -0.94}, "mean_basin_volumes_Å3": {"Ti": 9.0, "Ir": 15.6, "S": 21.4}}, "ground_state": {"method": "r²SCAN", "program": "our DFT code", "energy_above_hull_meV_per_atom": 20, "magnetic_order": "none"}, "run_times": {"this_property": ["Our DFT code, r²SCAN single point with Bader charges (10 atoms, 648 k-points): 13 s on 16 vCPUs (AMD EPYC)."]}}